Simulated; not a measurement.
{"formula": "C2H20CdN6O12S2", "space_group": "P-1", "property": "electric field gradients and quadrupole couplings", "method": {"name": "r²SCAN+rVV10", "program": "dft", "known_error": "In our tests on 74 crystals, 83 quadrupole couplings of various elements lay typically 10% from the measured ones, and within 25% four times in five, though small ones can be far off."}, "notes": ["The gradients are for atoms at rest. Vzz is the tensor's principal value of largest size. A coupling is the size of eQVzz/h, for the isotope's tabulated quadrupole moment Q (Stone, IAEA, INDC(NDS)-0833, 2021). A site's number counts its element's sites in the structure's order.", "Our tests had no ²H, and no ¹⁴N in a molecule. Where water or a CH₃, NH₃ or NH₄ group turns, a measured coupling is an average, and can be far smaller.", "The remaining notes are on the crystal's structure and ground state.", "In a crystal of molecules, the gap in r²SCAN+rVV10 was typically 35 to 45% narrower than by G₀W₀ in our tests."], "caution": "Some of these results are doubtful; see the notes after them.", "structure": {"cell": {"a": 6.304, "b": 6.446, "c": 9.748, "alpha": 89.82, "beta": 97.56, "gamma": 110.19}, "sites": [["Cd", "1a", 0, 0, 0], ["C", "2i", 0.2228, 0.8421, 0.4893], ["O", "2i", 0.0386, 0.3276, 0.1064], ["O", "2i", 0.1501, 0.1529, 0.8086], ["O", "2i", 0.3244, 0.3905, 0.6327], ["O", "2i", 0.3251, 0.5488, 0.8581], ["O", "2i", 0.345, 0.0496, 0.132], ["O", "2i", 0.4393, 0.6741, 0.1672], ["N", "2i", 0.1946, 0.8202, 0.6221], ["N", "2i", 0.2444, 0.0333, 0.4309], ["N", "2i", 0.2242, 0.6682, 0.4158], ["H", "2i", 0.0814, 0.6091, 0.8905], ["H", "2i", 0.1849, 0.4506, 0.1153], ["H", "2i", 0.1608, 0.9357, 0.6774], ["H", "2i", 0.1876, 0.6768, 0.6664], ["H", "2i", 0.2676, 0.1681, 0.4928], ["H", "2i", 0.2659, 0.0491, 0.3295], ["H", "2i", 0.2449, 0.5429, 0.4726], ["H", "2i", 0.2959, 0.693, 0.3269], ["H", "2i", 0.4078, 0.9295, 0.135], ["H", "2i", 0.4698, 0.1924, 0.1295], ["S", "2i", 0.34, 0.3564, 0.7827]], "relaxed_in": "r²SCAN+rVV10", "starting_structure": "a measured one from the Crystallography Open Database"}, "values": {"sites": {"Cd": {"Vzz_1e21_V_per_m2": -2.54, "asymmetry": 0.38}, "C": {"Vzz_1e21_V_per_m2": 2.87, "asymmetry": 0.04}, "O1": {"Vzz_1e21_V_per_m2": -14.3, "asymmetry": 0.65, "isotope": "17O", "quadrupole_coupling_size_MHz": 8.86, "highest_NQR_line_MHz": 2.49}, "O2": {"Vzz_1e21_V_per_m2": 13.8, "asymmetry": 0.18, "isotope": "17O", "quadrupole_coupling_size_MHz": 8.53, "highest_NQR_line_MHz": 2.54}, "O3": {"Vzz_1e21_V_per_m2": 13.5, "asymmetry": 0.09, "isotope": "17O", "quadrupole_coupling_size_MHz": 8.34, "highest_NQR_line_MHz": 2.5}, "O4": {"Vzz_1e21_V_per_m2": 13.6, "asymmetry": 0.17, "isotope": "17O", "quadrupole_coupling_size_MHz": 8.39, "highest_NQR_line_MHz": 2.5}, "O5": {"Vzz_1e21_V_per_m2": -12.6, "asymmetry": 0.77, "isotope": "17O", "quadrupole_coupling_size_MHz": 7.77, "highest_NQR_line_MHz": 2.13}, "O6": {"Vzz_1e21_V_per_m2": 13.6, "asymmetry": 0.17, "isotope": "17O", "quadrupole_coupling_size_MHz": 8.43, "highest_NQR_line_MHz": 2.52}, "N1": {"Vzz_1e21_V_per_m2": -8.13, "asymmetry": 0.35, "Vzz_axis": "at 88° to the line to its nearest atom, an H", "isotope": "14N", "quadrupole_coupling_size_MHz": 4.02, "highest_NQR_line_MHz": 3.37}, "N2": {"Vzz_1e21_V_per_m2": -8.05, "asymmetry": 0.36, "Vzz_axis": "at 87° to the line to its nearest atom, an H", "isotope": "14N", "quadrupole_coupling_size_MHz": 3.98, "highest_NQR_line_MHz": 3.35}, "N3": {"Vzz_1e21_V_per_m2": -7.92, "asymmetry": 0.38, "Vzz_axis": "at 78° to the line to its nearest atom, an H", "isotope": "14N", "quadrupole_coupling_size_MHz": 3.91, "highest_NQR_line_MHz": 3.31}, "H1": {"Vzz_1e21_V_per_m2": 3.47, "asymmetry": 0.13, "isotope": "2H", "quadrupole_coupling_size_MHz": 0.239, "highest_NQR_line_MHz": 0.188}, "H2": {"Vzz_1e21_V_per_m2": 3.38, "asymmetry": 0.15, "isotope": "2H", "quadrupole_coupling_size_MHz": 0.233, "highest_NQR_line_MHz": 0.184}, "H3": {"Vzz_1e21_V_per_m2": 3.21, "asymmetry": 0.19, "isotope": "2H", "quadrupole_coupling_size_MHz": 0.222, "highest_NQR_line_MHz": 0.177}, "H4": {"Vzz_1e21_V_per_m2": 3.58, "asymmetry": 0.18, "isotope": "2H", "quadrupole_coupling_size_MHz": 0.247, "highest_NQR_line_MHz": 0.197}, "H5": {"Vzz_1e21_V_per_m2": 3.17, "asymmetry": 0.21, "isotope": "2H", "quadrupole_coupling_size_MHz": 0.219, "highest_NQR_line_MHz": 0.176}, "H6": {"Vzz_1e21_V_per_m2": 3.32, "asymmetry": 0.2, "isotope": "2H", "quadrupole_coupling_size_MHz": 0.229, "highest_NQR_line_MHz": 0.183}, "H7": {"Vzz_1e21_V_per_m2": 3.39, "asymmetry": 0.19, "isotope": "2H", "quadrupole_coupling_size_MHz": 0.234, "highest_NQR_line_MHz": 0.187}, "H8": {"Vzz_1e21_V_per_m2": 3.27, "asymmetry": 0.18, "isotope": "2H", "quadrupole_coupling_size_MHz": 0.226, "highest_NQR_line_MHz": 0.179}, "H9": {"Vzz_1e21_V_per_m2": 3.32, "asymmetry": 0.12, "isotope": "2H", "quadrupole_coupling_size_MHz": 0.23, "highest_NQR_line_MHz": 0.179}, "H10": {"Vzz_1e21_V_per_m2": 3.19, "asymmetry": 0.14, "isotope": "2H", "quadrupole_coupling_size_MHz": 0.221, "highest_NQR_line_MHz": 0.173}, "S": {"Vzz_1e21_V_per_m2": -0.78, "asymmetry": 0.95, "isotope": "33S", "quadrupole_coupling_size_MHz": 1.31, "highest_NQR_line_MHz": 0.747}}}, "ground_state": {"method": "r²SCAN+rVV10", "program": "dft", "energy_above_hull_meV_per_atom": 40, "magnetic_order": "none"}, "notes_on_the_results": {"notes": ["By Löwdin's projections, N1's p orbital along the axis of Vzz holds 1.68 electrons, and the two across it 1.29 each on average; N2's p orbital along the axis of Vzz holds 1.67 electrons, and the two across it 1.29 each on average; N3's p orbital along the axis of Vzz holds 1.68 electrons, and the two across it 1.28 each on average. These counts move charge from anions to cations, so they compare only between sites with like neighbours, and to about 0.03 electron. In our tests such counts followed large changes of a gradient, but not always those of about 10%.", "Where the asymmetry is near 1, Vzz's sign and axis say little.", "The remaining notes are on the crystal's structure and ground state.", "Learned potentials relaxed some other structures of this formula and put them higher, and DFT didn't calculate them, so one may still be lower."]}, "run_times": {"this_property": ["r²SCAN+rVV10 single point with electric field gradients (43 atoms, 120 k-points): 17 s on 16 vCPUs (AMD EPYC).", "r²SCAN+rVV10 single point (43 atoms, 120 k-points): 27 s on 16 vCPUs (AMD EPYC).", "Together these used 12 vCPU-minutes."]}}